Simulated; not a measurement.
{"what": "Modifying a surface, as before an etch: added HF, on bare α-Al₂O₃(0001)", "coverage": "14 HF molecules in the cell, which is 10.2 per nm², or 2 for each (1×1) cell of the unreconstructed face", "series": "The coverage changes, through 1, 4, 7, 10, 14 and 21 in the cell.", "method": "Plane-wave PAW DFT in our DFT code, with a smooth cutoff centred on 570 eV, a Γ-centred 2×2 mesh, a dipole correction, and Gaussian smearing of 0.02 eV, extrapolated to zero. Slabs and gases were relaxed in r²SCAN+rVV10. RPBE, rev-vdW-DF2 and HSE06 are single points on the r²SCAN+rVV10 structures and lattice, and of those only rev-vdW-DF2 has dispersion. The cell keeps the untreated lattice, so a modified layer can be strained. Energies have no zero-point, thermal or spin–orbit terms, and none is a barrier. Each slab's energy had a search for lower electronic states, spin-polarised ones included (a lighter one in HSE06). Each gas is the lowest of a few shapes, in each functional's own lowest spin, which needn't be the measured ground state.", "starting_surface": "Al₅₆O₈₄, over 137.0 Å². The slab was cut from the bulk crystal, with 4 Al–O₃–Al layers, of which the lowest is held. Its back is bare and relaxed.", "search": "Basin hopping with short anneals, on the learned potentials PET-MAD-XS and PET-MAD-S (1.6), which have no spin, tried 40,466 structures, with the added atoms on the surface, in its bonds and beneath it. From the lowest, 400 more were tried on another learned potential. The lowest structures at a lower coverage (repeated at other sites), at a neighbouring coverage (after a further search) and with other added elements were also tried here, first on a learned potential. The structure shown was missed by this coverage's own search, and found by a further search from a neighbouring coverage's lowest. The surface's own atoms could move, but none was added or lost. A structure didn't count if a molecule had come off (but for a hydride that hydrogen bonds hold), if two like added atoms had bonded, if one lay among the held atoms, or if it stood over 6 Å above the starting top. DFT calculated 28 of them and relaxed 24, with PET-MAD-S choosing the optimiser's steps. The lowest in this cell needn't be the real surface's form, nor one that it can reach.", "known_errors": "This surface's values haven't been checked against measurements. On elemental metals, r²SCAN+rVV10 overbound 14 measured adatoms by a mean 12% of their bonds (0.41 eV), and RPBE erred by 5%. Against nine measured enthalpies of reactions among main-group gases, the bare electronic energies were off by a mean 2% (0.16 eV) in r²SCAN+rVV10, 8% in RPBE, 5% in rev-vdW-DF2 and 2% in HSE06. Against four of tungsten's fluorides, which also lack spin–orbit coupling, r²SCAN+rVV10 overbound by a mean 7% (0.9 eV). Removal energies haven't been checked against measurements, and aren't etch rates. They can jump by several eV between coverages, with how well the hole heals. Of about 1,600 whose remaining atoms another calculation also reached, a fifth were over 10% lower with the rest in its lowest known form. RPBE's removal energies can be far below the others'. In one test each on Si, TiN and HfO₂, relaxing the slabs in RPBE at its own volume raised them by 1, 5 and 19% (up to 0.65 eV), which closed under a fifth of that difference. A second search, twice as hard and from another seed, ended over 0.05 eV a cell above or below the first in 3 of 78 plain overlayers, and in 33 of 76 rebuilt layers. Those 33 differed by a median 3% of the mean reaction energy (0.04 eV), and four by over 10%. On the same structures and one k-point, VASP differed from our DFT code by a mean 0.7% in both 173 reaction energies (0.01 eV) and 100 removal energies (0.03 eV). Lower structures can still have been missed. A rebuilt layer's shift of levels depends on the structure that its search ended in, which all the methods share. In 76 such layers a second search moved it by a mean 22% (0.24 eV) in r²SCAN+rVV10, and by up to 2 eV, with a change of sign. It moved 78 plain overlayers' shifts by a mean 4%, and seven of those by 0.05 to 0.5 eV.", "lowest_structure_in_r²SCAN+rVV10": "Back bonds broken in the cell: 17. Added atoms that lie beneath a neighbour, other than H on N, O or a halogen: 0. Atoms other than H, N, O, S and halogens that lie over 1.2 Å from the starting places that they best match: 3 Al (up to 5.6 Å). Still whole: 0 of the 14 HF. New bonds among the surface's own atoms: 11 Al–O. Formed, and still on the surface: 5 H₂O (4 bonded to an atom of the surface).", "reaction_energies_eV (negative is downhill)": [{"reaction": "HF(g) → HF(surface, split or whole)", "mean_from_the_starting_surface": {"r²SCAN+rVV10": -2.06, "RPBE": -1.51, "rev-vdW-DF2": -1.86, "HSE06": -1.78}, "methods_on_its_sign": "they agree", "mean_from_10_to_14_in_the_cell": {"r²SCAN+rVV10": -1.33, "RPBE": -0.79, "rev-vdW-DF2": -1.16, "HSE06": -1.04}}], "taking_off_an_atom": {"about": "The energy to take one atom of the surface into the gas, alone or with ligands from within 5 Å. PET-MAD-S ranked up to 12 unlike atoms that have enough within that reach, mostly with only their own and the nearest others, and DFT relaxed what the easiest of those left behind. That had no further search, so each value is an upper bound on its reaction's energy in this cell. A lone atom was taken from a modified site. Bonds and moves are net changes, since a like atom can drop into the hole. Only these products were tried.", "from_this_surface": [{"leaves_as": "AlF₃(g)", "its_unpaired_electrons_in_r²SCAN+rVV10": 0, "energy_eV": {"r²SCAN+rVV10": 4.54, "RPBE": 2.51, "rev-vdW-DF2": 3.89, "HSE06": 3.63}, "methods_on_the_sign": "they agree", "bonds_cut": {"Al–O": 3, "Al–F": 2}, "its_ligands": "It had 3 of its 3 ligands already.", "atoms_tried": 9, "largest_move_of_the_rest_Å": 0.38}, {"leaves_as": "H₂O(g)", "its_unpaired_electrons_in_r²SCAN+rVV10": 0, "energy_eV": {"r²SCAN+rVV10": 0.87, "RPBE": 0.34, "rev-vdW-DF2": 0.8, "HSE06": 0.58}, "methods_on_the_sign": "they agree", "its_ligands": "It had 2 of its 2 ligands already.", "atoms_tried": 12, "largest_move_of_the_rest_Å": 1.08}]}, "the_modified_layer": {"about": "All in r²SCAN+rVV10, as means over each group. For the surface's own atoms, two numbers are the values before and after the modification. Bonds are judged by distance. A back bond joins two of the starting surface's atoms, other than H and terminal groups, and counts as broken once it's 25% longer or another atom has gone into it. ICOHP (more negative for a stronger covalent bond, and not a bond energy) and the bond order ICOBI come from our DFT code's own, still provisional projection, and compare only between bonds of the same elements. Bader's charges are left out where their basins are in doubt. Löwdin's depend on the projection, and show only trends.", "added_atoms": [{"atoms": "12 F, bonded to 2 Al", "height_over_those_Å": 1.01, "Bader_charge_e": -0.9, "Löwdin_charge_e": -0.48, "F–Al": {"length_Å": 1.847, "range_Å": [1.77, 1.95], "ICOHP_eV": -4.91, "ICOBI": 0.35}}, {"atoms": "2 F, bonded to 1 Al", "height_over_those_Å": 0.98, "Bader_charge_e": -0.88, "Löwdin_charge_e": -0.57, "F–Al": {"length_Å": 1.719, "ICOHP_eV": -7.02, "ICOBI": 0.52}}, {"atoms": "14 H, bonded to 1 O", "height_over_those_Å": 0.17, "Bader_charge_e": 0.63, "Löwdin_charge_e": 0.42, "H–O": {"length_Å": 0.974, "ICOHP_eV": -9.21, "ICOBI": 0.76}}], "lowest_and_highest_added_atom_over_the_starting_top_Å": [-0.21, 2.96], "mean_distance_to_the_nearest_like_added_atom_Å": {"F": 2.61, "H": 1.77}, "the_surface's_atoms": [{"atoms": "7 Al, bonded to 1 F of the added atoms", "rise_Å": 0.05, "Bader_charge_e": [2.59, 2.6], "change_of_Löwdin_charge_e": 0.02, "back_bonds_an_atom": {"before": 5.6, "kept": 4.7, "broken": 0.9, "new": {"O": 0.1}}, "kept_back_bonds": {"to": "O", "length_Å": [1.882, 1.888], "ICOHP_eV": [-4.93, -4.94], "ICOBI": [0.417, 0.419]}}, {"atoms": "5 Al, bonded to 2 F of the added atoms", "rise_Å": 0.41, "Bader_charge_e": [2.57, 2.61], "change_of_Löwdin_charge_e": -0.04, "back_bonds_an_atom": {"before": 4.2, "kept": 3.4, "broken": 0.8, "new": {"O": 0.6}}, "kept_back_bonds": {"to": "O", "length_Å": [1.795, 1.874], "ICOHP_eV": [-5.83, -5.15], "ICOBI": [0.55, 0.443]}}, {"atoms": "3 Al, bonded to 3 F of the added atoms", "rise_Å": 1.13, "Bader_charge_e": [2.55, 2.62], "change_of_Löwdin_charge_e": -0.03, "back_bonds_an_atom": {"before": 3.0, "kept": 0.7, "broken": 2.3, "new": {"O": 2.3}}, "kept_back_bonds": {"to": "O", "length_Å": [1.687, 1.93], "ICOHP_eV": [-6.94, -4.08], "ICOBI": [0.701, 0.338]}}, {"atoms": "4 O, bonded to 1 H of the added atoms", "rise_Å": -0.04, "Bader_charge_e": [-1.71, -1.5], "change_of_Löwdin_charge_e": 0.13, "back_bonds_an_atom": {"before": 3.0, "kept": 2.5, "broken": 0.5}, "kept_back_bonds": {"to": "Al", "length_Å": [1.812, 1.91], "ICOHP_eV": [-5.61, -4.58], "ICOBI": [0.48, 0.375]}}, {"atoms": "5 lifted O, bonded to 2 H of the added atoms", "rise_Å": 2.2, "Bader_charge_e": [-1.71, -1.27], "change_of_Löwdin_charge_e": 0.21, "back_bonds_an_atom": {"before": 3.0, "kept": 0.0, "broken": 3.0, "new": {"Al": 0.8}}}], "broken_back_bonds_in_the_cell": 17, "held_by_hydrogen_bonds_alone": {"H₂O": 1}}, "levels_eV": {"about": "The edges are the highest filled and lowest empty levels on the mesh, from the vacuum over the top face. The whole slab's are often states of its untreated back, so the upper half's take only levels with a third or more of their weight above about the starting slab's middle, and can jump by 1 eV or more as a level crosses that share. They are a thin slab's, which may be surface states, and aren't the bulk's ionisation energy or electron affinity.", "edges": {"r²SCAN+rVV10": {"before": {"whole_slab": [-6.65, -1.29], "upper_half": [-6.65, -1.29]}, "after": {"whole_slab": [-7.03, -1.78], "upper_half": [-7.03, -1.16]}}, "HSE06": {"before": {"whole_slab": [-7.37, -1.19], "upper_half": [-7.37, -1.19]}, "after": {"whole_slab": [-7.91, -1.8], "upper_half": [-7.91, -1.16]}}}, "rise_of_the_vacuum_level_over_the_held_atoms'_potential": {"r²SCAN+rVV10": 0.59, "RPBE": 0.6, "rev-vdW-DF2": 0.52, "HSE06": 0.69}}, "other_structures": {"others_that_r²SCAN+rVV10_relaxed_to_within_0.01_to_0.2_eV_a_cell": 3, "some_with_other_sites_or_bonds (which needn't be the next lowest)": [{"r²SCAN+rVV10_energy_above_this_one_eV_a_cell": 0.94, "added_atoms": "14 H bonded to 1 O; 8 F bonded to 2 Al; 6 F bonded to 1 Al. Broken bonds of the surface's own: 13. New ones: 8."}, {"r²SCAN+rVV10_energy_above_this_one_eV_a_cell": 1.46, "added_atoms": "14 H bonded to 1 O; 8 F bonded to 2 Al; 6 F bonded to 1 Al. Broken bonds of the surface's own: 12. New ones: 8."}, {"r²SCAN+rVV10_energy_above_this_one_eV_a_cell": 1.81, "added_atoms": "14 H bonded to 1 O; 7 F bonded to 1 Al; 7 F bonded to 2 Al. Broken bonds of the surface's own: 9. New ones: 6."}]}, "structure": {"about": "Relaxed in r²SCAN+rVV10, in Cartesian Å, and without its 63 deepest atoms.", "cell": [[12.576, 0.0, 0.0], [-6.288, 10.891, 0.0], [0.0, 0.0, 26.0]], "added": ["H 0.93 7.97 11.72", "H 1.81 1.38 11.37", "H 5.23 7.48 11.31", "H 6.51 6.50 11.21", "H 8.40 2.30 11.08", "F 6.60 2.15 10.90", "F -4.10 7.34 10.89", "H 2.04 8.54 10.79", "H 4.03 9.69 10.74", "F 3.09 5.98 10.73", "F 0.41 5.92 10.70", "F -2.56 5.18 10.70", "F -1.41 7.64 10.70", "F 1.64 3.58 10.69", "F 7.60 4.52 10.68", "F 4.93 4.29 10.68", "H 1.30 0.33 10.33", "H 9.68 1.89 10.27", "H 3.96 8.35 10.00", "H 6.93 0.29 9.53", "H 6.66 7.76 9.48", "H 5.34 1.71 8.63", "H -3.91 8.48 8.61", "F 5.24 9.75 8.59", "F 9.61 1.16 8.58", "F -4.79 10.50 8.57", "F -2.28 10.83 8.56", "F 2.27 9.25 8.56"], "others": ["O 3.80 8.76 10.89", "O 1.07 8.37 10.86", "O 5.66 6.75 10.82", "O 9.28 2.61 10.79", "O 1.07 1.17 10.78", "Al -2.79 6.78 9.93", "Al 6.33 3.53 9.90", "Al 1.76 5.17 9.83", "Al 9.08 4.11 9.52", "Al 4.52 5.73 9.51", "Al -0.01 7.38 9.49", "Al 0.96 2.50 9.30", "O 3.18 4.69 8.65", "O 4.22 7.32 8.64", "O 8.78 5.78 8.64", "O 1.51 6.63 8.63", "O 6.02 5.04 8.63", "O 7.69 3.14 8.63", "O -1.33 6.31 8.63", "O 5.18 2.68 8.62", "O -2.98 8.19 8.61", "O -0.37 1.56 8.61", "O 0.68 4.22 8.60", "O -2.07 3.58 8.59", "O 6.97 0.44 8.58", "O -0.28 8.88 8.56", "O 2.46 1.99 8.55", "O 6.85 7.77 8.54", "Al -0.92 4.71 7.81", "Al 7.22 6.17 7.77", "Al 3.57 3.14 7.75", "Al 2.71 7.72 7.74", "Al -1.78 9.33 7.73", "Al 8.09 1.58 7.72", "Al 12.53 0.03 7.71", "Al 10.83 2.14 7.46", "Al 0.86 9.82 7.43", "Al 5.39 8.25 7.42", "Al 2.69 0.57 7.37", "Al -2.68 6.71 7.26", "Al 6.31 3.65 7.25", "Al 1.77 5.19 7.24", "O 3.81 8.73 6.50", "O -3.21 9.82 6.50", "O 11.17 0.50 6.50", "O 8.35 0.11 6.49", "O 6.55 9.45 6.48", "O 9.20 2.50 6.48", "O 3.90 1.68 6.47", "O 5.81 6.68 6.47", "O -0.70 10.30 6.47", "O -0.60 3.25 6.47", "O 4.70 4.07 6.46", "O 1.32 8.25 6.46", "O 6.70 2.04 6.46", "O 0.19 5.65 6.45", "O 8.30 7.18 6.45", "O 7.49 4.79 6.45", "O 1.11 0.95 6.44", "O 2.97 6.33 6.44", "O -2.27 5.15 6.43", "O 2.22 3.60 6.43", "O -1.55 7.90 6.42", "Al 3.59 10.37 5.65", "Al -4.51 8.83 5.62", "Al 5.39 1.03 5.60", "Al 0.88 2.59 5.60", "Al 9.01 4.12 5.60", "Al 0.00 7.28 5.60", "Al 4.50 5.71 5.60", "Al -0.89 4.67 5.16", "Al 2.69 7.79 5.16", "Al 8.10 1.54 5.16", "Al 7.19 6.23 5.15", "Al 6.28 10.89 5.15", "Al -1.81 9.34 5.15", "Al 3.60 3.11 5.15"]}, "run_times": ["r²SCAN+rVV10 relaxation of the starting surface in our DFT code, with other functionals' single points (140 atoms): 652 s on 16 vCPUs (AMD EPYC).", "r²SCAN+rVV10 relaxations of a gas in our DFT code, with other functionals' single points, 3 runs (2 to 4 atoms): 85 to 1,851 s each on 8 vCPUs (AMD EPYC).", "relaxations with the treatment undone, on the learned potential PET-MAD-S (1.6): 41 s on 16 vCPUs (AMD EPYC 9755).", "HSE06 single points in our DFT code, from r²SCAN+rVV10's states (140 atoms): 32 s on one H200.", "basin hopping on the learned potentials PET-MAD-XS and PET-MAD-S (1.6), 5 runs (168 atoms): 5,467 to 11,062 s each on 16 vCPUs (AMD EPYC, Intel Xeon).", "random changes to structures, with no calculation, 2 runs: 10 to 12 s each on 4 vCPUs (Intel Xeon).", "relaxations with a learned potential, and not DFT, 9 runs (168 atoms): 2 to 42 s each on one shared H100.", "r²SCAN+rVV10 relaxations of a coverage's candidates in our DFT code, with other functionals' single points, 3 runs (168 atoms): 1,077 to 10,136 s each on 16 vCPUs (Intel Xeon, Intel Xeon 6975P-C).", "r²SCAN+rVV10 relaxations of the surfaces that products leave behind, in our DFT code, with other functionals' single points (164 atoms): 3,342 s on 16 vCPUs (AMD EPYC 9755).", "HSE06 single points in our DFT code, from r²SCAN+rVV10's states (168 atoms): 94 s on one H100."]}